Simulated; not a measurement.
{"formula": "Mn7Pd9", "space_group": "I4/mmm", "property": "Bader charges", "method": {"name": "r²SCAN, with Bader's analysis of the density", "program": "our DFT code", "known_error": "In our tests on over 100 crystals, our DFT code's and VASP's mean charges of an element differed by 0.01 e in the median, and by about 0.3 e at most, in perchlorates, where our DFT code's match a calculation with all the electrons."}, "notes": ["Sites are numbered by element in the order of the structure's list, and are given only where an element's atoms differ by 0.05 e or more.", "A Bader charge is not an oxidation state: in a salt it's usually smaller, and in an alloy it also counts how the atoms share the space.", "Our own script averages the atoms' charges, and gives any maximum of the density on a bond between two like atoms of a non-metal or metalloid to those atoms.", "Electrons between the atoms, as in an electride, count as an atom's unless the density has a maximum there.", "The remaining notes are on the crystal's structure and ground state.", "r²SCAN can give a metal moments that are too large, or that the real one lacks, and can choose the wrong order.", "r²SCAN's large moments on Mn made several metals' volumes over 5% too large in our tests."], "values": {"mean_charges_e": {"Mn": 0.82, "Pd": -0.64}, "charges_of_unlike_sites_e": {"Mn1": 0.83, "Mn2": 0.78, "Mn3": 0.83, "Pd1": -0.39, "Pd2": -0.67}, "mean_basin_volumes_Å3": {"Mn": 11.4, "Pd": 17.4}}, "structure": {"cell": {"a": 8.02, "c": 7.348}, "sites": [["Mn", "2a", 0, 0, 0], ["Mn", "4c", 0, 0.5, 0], ["Mn", "8h", 0.2588, 0.2588, 0], ["Pd", "2b", 0, 0, 0.5], ["Pd", "16n", 0, 0.2517, 0.24]], "relaxed_in": "r²SCAN", "starting_structure": "a calculated one from the Materials Cloud three-dimensional crystals database, as copied in the data set Massive Atomic Diversity"}, "ground_state": {"method": "r²SCAN", "program": "our DFT code", "energy_above_hull_meV_per_atom": 0, "magnetic_order": "ferrimagnetic"}, "run_times": {"this_property": ["Our DFT code, r²SCAN single point with Bader charges (16 atoms, 360 k-points, spin-polarised): 35 s on 16 vCPUs (AMD EPYC)."]}}